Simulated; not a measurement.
{"capacitor": "A film of tetragonal (P4mm) PbTiO₃ (001), 17 cation planes thick, ending in TiO₂, at the polar bulk's lattice, between Rh-ended RhAl(001) electrodes", "model": "It's a periodic stack at 0 K, which starts as one domain with abrupt, coherent interfaces, though the search may move their outermost anions. One slab of the electrode joins the film's top to the next image's bottom, which shorts the capacitor. The cell's area is 15.0 Å², each plane has 1 of the film's cations, and the electrodes are strained onto it. All but three planes at each face of the film move sideways as one, so in its middle the octahedra can't tilt, nor the film polarise in its plane. Each electrode is centred on the fourfold axis of a simple perovskite's cell, and the stack is held to whatever symmetry it has.", "method": "Plane-wave PAW DFT in VASP 6.6.1 at 520 eV, with 6 irreducible k-points, Gaussian smearing of 0.15 eV and no spin. For each face the learned potential PET-MAD proposed structures, from the registries that keep a simple perovskite's fourfold axis, at one orientation of the electrode. The whole stack's atoms and its third cell vector were then relaxed in r²SCAN+rVV10, with PET-MAD proposing the steps. Every other method is a single point on that structure. A barrier is the distance from the Fermi level to the film's band edge, extrapolated to its outermost cations along the straight line of the electrostatic potential at its middle's atoms, whose slope is the field. In a polar (001) fluorite that line is fitted with a tail from each face, which falls to 31% a plane, so its field is the one that the middle would have without the faces' distortions. r²SCAN+rVV10's edges are those of a crystal that repeats the film's middle, on a Γ-centred mesh and without spin–orbit coupling. Each other method's edges are those, moved by its difference from r²SCAN+rVV10 in the bulk. r²SCAN+rVV10, PBEsol, LDA and RPBE, whose gaps are too small, are each self-consistent in the whole stack, as is TASK, whose gap is wider. The values with HSE06's edges keep r²SCAN+rVV10's potential and Fermi level in the stack. HSE06's shift of the bulk's edges is calculated with the PAW file Pb_d, and everything else with Pb_d_GW. The polarisation is the Berry phase of the crystal that repeats the middle, and the displacement field adds the electrons' response to the film's field, by PBEsol's optical permittivity. A layer's offset is null where it lacks a fifth or more of the bulk's anions. A contact is a pair within 1.2 times the sum of its covalent radii, and isn't a bond where anions lie between two metals.", "known_errors": "These ideal interfaces miss our marks against measured ones, which are rough, oxidised and full of defects. Our 52 barriers with HSE06's edges are a mean of 0.6 eV (28%) off, counting three that we couldn't calculate as wholly wrong, and their changes between electrodes 0.47 eV (94%), with 71% of signs right. In GaN the Fermi level always came out too near the valence band, by up to 1.2 eV. In our own tests, HSE06 in the whole stack differed from its edges alone by a mean of 0.15 eV, and by up to 0.7 (25%). An electrode twice as thick moved two stacks' barriers by up to 0.07 eV (3%), and Quantum ESPRESSO matched VASP's PBEsol barriers to a mean of 0.01 eV (under 1%). The barriers' changes on switching also miss our mark. Eight are a mean of 0.7 eV (130%) from measured ones, which is worse than guessing no change. SrRuO₃'s screening length on BaTiO₃ is 2.1 and 3.4 times two measured ones. An electrode twice as thick moved two stacks' changes by 0.05 eV (14 and 10%). Faces of nearly the same energy can have very different barriers, and the search can miss a lower one. Between HfO₂, Hf₀.₅Zr₀.₅O₂ and ZrO₂ on one electrode, beyond the usual shift between those films, 30% of the barriers differed by over 0.25 eV (14% of their mean), and the worst by 2.5 eV, which can reverse the change on switching. So such a difference may come from the face that was found, and not from the film or electrode.", "numerical_checks": "The relaxation took 14 DFT points, and left a largest force of 0.015 eV/Å. A single point with spin ended with no moment over 0.05 µB. A finer k-mesh moves PBEsol's barriers by up to 0.068 eV (4.0% of its gap), and the voltage across the film from -0.919 to -0.887 V (by 3%).", "doubts": ["The electrode is strained by up to 7.8%.", "Some of these results are doubtful; see the notes after them."], "the_film's_bulk": {"lattice": "stress-free", "atoms_in_its_cell": 5, "that_cell's_r²SCAN+rVV10_edges_A": [3.879, 3.879, 4.179], "angles_deg": [90.0, 90.0, 90.0], "gaps_eV": {"r²SCAN+rVV10": 2.04, "PBEsol": 1.7, "LDA": 1.64, "RPBE": 1.78, "TASK": 2.55, "HSE06": 2.94}, "the_polar_phase's_r²SCAN+rVV10_polarisation_across_the_film_uC_per_cm2": 91.8, "its_PBEsol_optical_permittivity": 6.77}, "the_electrodes": {"crystal": "CsCl-type RhAl", "face": "Rh-ended RhAl(001)", "r²SCAN+rVV10_bulk_a_b_c_A": [2.975, 2.975, 2.975], "principal_strains_to_fit_the_film_percent": [-7.8, -7.8], "atomic_planes": 7, "atoms_in_its_first_plane": {"Rh": 2}}, "on_switching": {"about": "The downward state is the upward one inverted. Each electrode keeps one registry in both polarities, but its bonding can change. The effective screening length is ε₀ times the barrier's change over the displacement field's, and is negative where that bonding outweighs the imperfect screening.", "either_electrode": {"electron_barrier_with_the_polarisation_pointing_away_less_towards_it_eV": {"the_methods_agree_in_sign": "yes", "PBEsol_on_a_finer_k-mesh": 0.89}}}, "polarised_upwards": {"outcome": "It stays polar, with 80% of the bulk's polarisation across its middle.", "between_the_outermost_cation_planes_A": 32.55, "barriers_at_the_bottom_and_top_eV": {"HSE06's edges on r²SCAN+rVV10's line-up": {"for_electrons": [1.29], "for_holes": [1.59]}, "r²SCAN+rVV10": {"for_electrons": [0.77, -0.29], "for_holes": [1.22, 2.28]}, "PBEsol": {"for_electrons": [0.63, -0.29], "for_holes": [1.02, 1.94]}, "LDA": {"for_electrons": [0.59, -0.29], "for_holes": [1.0, 1.88]}, "RPBE": {"for_electrons": [0.66, -0.29], "for_holes": [1.07, 2.02]}, "TASK": {"for_electrons": [0.96, -0.3], "for_holes": [1.55, 2.8]}, "PBEsol_on_a_finer_k-mesh": {"for_electrons": [0.66, -0.22], "for_holes": [0.98, 1.87]}}, "r²SCAN+rVV10_in_the_middle": {"upward_polarisation_of_its_structure_at_no_field_uC_per_cm2": 73.3, "upward_displacement_field_uC_per_cm2": 71.4, "strain_across_the_film_percent": -2.2}, "r²SCAN+rVV10_cation_planes_from_the_bottom": {"height_A": [0.0, 2.11, 4.06, 6.2, 8.14, 10.29, 12.22, 14.37, 16.31, 18.46, 20.39, 22.54, 24.48, 26.63, 28.56, 30.68, 32.55], "cations'_offset_above_their_layer's_anions_A": [0.27, 0.31, 0.27, 0.34, 0.27, 0.34, 0.27, 0.34, 0.27, 0.34, 0.27, 0.34, 0.27, 0.34, 0.26, 0.3, 0.25], "that_offset_in_the_bulk_A": [0.34, 0.47, 0.34, 0.47, 0.34, 0.47, 0.34, 0.47, 0.34, 0.47, 0.34, 0.47, 0.34, 0.47, 0.34, 0.47, 0.34], "states_at_the_Fermi_level_per_eV_and_cation": [0.12, 0.0095, 0.0047, 0.00025, 0.00014, 5.8e-06, 1.1e-05, 1e-05, 4.8e-05, 8.8e-05, 0.0033, 0.00077, 0.079, 0.0037, 0.36, 0.039, 0.27], "cations'_mean_Bader_charge_e": [2.22, 1.44, 2.3, 1.43, 2.3, 1.43, 2.3, 1.43, 2.3, 1.43, 2.3, 1.43, 2.3, 1.43, 2.29, 1.43, 2.04]}, "r²SCAN+rVV10_interfaces": {"bottom": {"outermost_cations_to_the_electrode's_first_plane_A": 2.33, "that_plane's_buckling_A": 0.0, "outermost_non-metals'_heights_beyond_those_cations_A": {"O": [0.27, 0.27]}, "contacts_from_the_film_to_the_electrode": [{"pair": "O–Rh", "per_nm2": 13.3, "shortest_and_mean_A": [2.06, 2.06]}, {"pair": "Ti–Rh", "per_nm2": 26.6, "shortest_and_mean_A": [3.03, 3.03]}], "Bader_charge_of_the_electrode's_nearer_half_e_per_nm2": 2.12, "outermost_non-metals'_mean_Bader_charges_e": {"O": -1.15}, "search": "Of 4 structures relaxed on PET-MAD, no other was distinct and low enough to try in DFT."}, "top": {"outermost_cations_to_the_electrode's_first_plane_A": 1.91, "that_plane's_buckling_A": 0.0, "outermost_non-metals'_heights_beyond_those_cations_A": {"O": [-0.25, -0.25]}, "contacts_from_the_film_to_the_electrode": [{"pair": "O–Rh", "per_nm2": 13.3, "shortest_and_mean_A": [2.15, 2.15]}, {"pair": "Ti–Rh", "per_nm2": 26.6, "shortest_and_mean_A": [2.72, 2.72]}], "Bader_charge_of_the_electrode's_nearer_half_e_per_nm2": -0.71, "outermost_non-metals'_mean_Bader_charges_e": {"O": -1.2}, "search": "Of 4 structures relaxed on PET-MAD, no other was distinct and low enough to try in DFT."}}, "r²SCAN+rVV10_structure": {"formula": "Ti9O26Pb8Rh8Al6", "cell_A": [[3.879, 0.0, 0.0], [0.0, 3.879, 0.0], [0.0, 0.0, 46.407]], "atoms_x_y_z_A": "Rh 0.00 1.94 -5.46; Rh 1.94 0.00 -5.46; Al 1.94 1.94 -3.86; Al 0.00 0.00 -3.85; Rh 0.00 1.94 -2.33; Rh 1.94 0.00 -2.33; O 1.94 0.00 -0.27; O 0.00 1.94 -0.27; Ti 1.94 1.94 0.00; O 1.94 1.94 1.80; Pb 0.00 0.00 2.11; O 1.94 0.00 3.79; O 0.00 1.94 3.79; Ti 1.94 1.94 4.06; O 1.94 1.94 5.86; Pb 0.00 0.00 6.20; O 1.94 0.00 7.88; O 0.00 1.94 7.88; Ti 1.94 1.94 8.14; O 1.94 1.94 9.95; Pb 0.00 0.00 10.29; O 1.94 0.00 11.96; O 0.00 1.94 11.96; Ti 1.94 1.94 12.22; O 1.94 1.94 14.03; Pb 0.00 0.00 14.37; O 1.94 0.00 16.04; O 0.00 1.94 16.04; Ti 1.94 1.94 16.31; O 1.94 1.94 18.12; Pb 0.00 0.00 18.46; O 1.94 0.00 20.13; O 0.00 1.94 20.13; Ti 1.94 1.94 20.39; O 1.94 1.94 22.20; Pb 0.00 0.00 22.54; O 1.94 0.00 24.22; O 0.00 1.94 24.22; Ti 1.94 1.94 24.48; O 1.94 1.94 26.29; Pb 0.00 0.00 26.63; O 1.94 0.00 28.30; O 0.00 1.94 28.30; Ti 1.94 1.94 28.56; O 1.94 1.94 30.38; Pb 0.00 0.00 30.68; O 1.94 0.00 32.30; O 0.00 1.94 32.30; Ti 1.94 1.94 32.55; Rh 0.00 1.94 34.46; Rh 1.94 0.00 34.46; Al 0.00 0.00 35.98; Al 1.94 1.94 36.03; Rh 0.00 1.94 37.65; Rh 1.94 0.00 37.65; Al 0.00 0.00 39.29; Al 1.94 1.94 39.30"}}, "notes_on_the_results": {"doubts": ["In this stack, in r²SCAN+rVV10 a band edge at a face is past the Fermi level, so carriers have spilled into the film. "]}, "run_times": ["r²SCAN+rVV10 relaxation of the film's bulk crystal in VASP (5 atoms): 538 s on 32 vCPUs (AMD EPYC).", "r²SCAN+rVV10, PBEsol, LDA, RPBE, TASK band edges of the film's bulk crystal in VASP (5 atoms): 48 s on 32 vCPUs (AMD EPYC).", "r²SCAN+rVV10, HSE06 band edges of the film's bulk crystal in VASP (5 atoms): 689 s on 32 vCPUs (AMD EPYC).", "r²SCAN+rVV10 Berry phases and PBEsol optical permittivity of the film's bulk crystal in VASP (5 atoms): 880 s on 32 vCPUs (AMD EPYC).", "r²SCAN+rVV10 relaxation of an electrode's bulk crystal in VASP (2 atoms): 98 s on 16 vCPUs (AMD EPYC).", "search for an interface's structure with the learned potential PET-MAD, 2 runs (32 atoms): 23 s each on 8 vCPUs (Intel Xeon).", "first relaxation of a capacitor with the learned potential PET-MAD (57 atoms): 33 s on 8 vCPUs (AMD EPYC).", "r²SCAN+rVV10 relaxation of a capacitor in VASP, with steps from PET-MAD, 2 runs (57 atoms): 1,110 to 2,670 s each on 32 vCPUs (Intel Xeon).", "r²SCAN+rVV10 single point of a capacitor in VASP, with Bader charges by critic2, 2 runs (57 atoms): 379 to 708 s each on 32 vCPUs (AMD EPYC, Intel Xeon).", "PBEsol, LDA, RPBE single points of a capacitor in VASP (57 atoms): 308 s on 32 vCPUs (Intel Xeon).", "PBEsol single point of a capacitor in VASP (57 atoms): 296 s on 32 vCPUs (Intel Xeon).", "r²SCAN+rVV10 single point of a capacitor with spin in VASP (57 atoms): 1,067 s on 32 vCPUs (Intel Xeon).", "TASK single point of a capacitor in VASP (57 atoms): 284 s on 32 vCPUs (AMD EPYC).", "r²SCAN+rVV10 band edges and Berry phase of a crystal that repeats the film's middle in VASP (5 atoms): 96 s on 32 vCPUs (Intel Xeon)."]}